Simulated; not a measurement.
{"formula": "TiPtGe", "space_group": "F-43m", "property": "doping limits", "method": {"name": "r²SCAN supercells of the charged native defects, at one k-point, corrected for their size, and set against HSE06's band edges", "program": "VASP 6.6.1, with our DFT code for the band edges and the permittivity, and pydefect 0.10.1 for the correction", "known_error": "Where two crystals' limits differed by 0.75 eV or more, the one with the lower value had reached the higher measured carrier density in 26 of 26 p-type pairs, mostly against three oxides, and 36 of 47 n-type ones, and in wide gaps the limits can be too hopeful by 0.7 eV or more."}, "notes": ["A limit is the Fermi level at which the first of these native defects costs nothing, and says nothing of whether a dopant dissolves or is shallow.", "The remaining notes are on the crystal's structure and ground state.", "In an intermetallic compound, boride, carbide or silicide of a transition metal, the gap in r²SCAN can be too wide as well as too narrow.", "With spin–orbit coupling a gap in r²SCAN is usually too narrow, so it needn't be nearer the real one than the gap without."], "structure": {"cell": {"a": 5.948}, "sites": [["Ti", "4a", 0, 0, 0], ["Pt", "4c", 0.25, 0.25, 0.25], ["Ge", "4b", 0.5, 0.5, 0.5]], "relaxed_in": "r²SCAN", "starting_structure": "a calculated one from the Materials Project"}, "values": {"host_band_gap_eV": 1.63, "p_type_limit_above_valence_band_eV": -0.29, "n_type_limit_below_conduction_band_eV": 0.02, "growth_for_these_limits": "the best for each doping"}, "ground_state": {"method": "r²SCAN", "program": "our DFT code", "energy_above_hull_meV_per_atom": 0, "magnetic_order": "none"}, "notes_on_the_results": {"notes": ["The limits are from vacancies of Ti, Pt and Ge; interstitial Ti, Pt and Ge; the antisites Ti on Pt, Ti on Ge, Pt on Ti, Pt on Ge, Ge on Ti and Ge on Pt. Net charges are in brackets, with any spin. The elements' usual charges are no guide here, so each is taken with its electrons paired at growing charges of both signs, up to one that is too great for it, and beyond 4 only as far as its ions' full charges lead. Unpaired electrons are tried where one of those states has a level for them. A listed state needn't be the defect's stable one anywhere in the gap, and at a high charge may include carriers that the host traps beside it. A defect that rebuilds its bonds in a way that wasn't calculated may cost less, which would make a limit too hopeful. The supercell has 48 atoms, and its images lie 10.3 Å apart. There, at one mean-value k-point, away from Γ, VASP relaxed 175 defect structures with PBEsol, and then, with r²SCAN, each defect's best at each charge that it held. A relaxation stops, often at its first step in the second functional, once it is predicted to gain under 4 meV more in the first or 8 meV in the second, and that gain is counted. One that runs out of steps may have up to 50 meV left. The size correction (after Kumagai and Oba) uses a static permittivity of 22.", "Aligned by the mean electrostatic potential, HSE06's valence-band top lies 0.20 eV below r²SCAN's, and its conduction-band bottom 0.33 eV above r²SCAN's, whose gap is 1.09 eV with the supercell's settings. These values leave out spin–orbit coupling, which narrows the ground state's gap by 0.13 eV. The chemical potentials are bounded by the crystal's competing phases, calculated in our DFT code with r²SCAN at 0 K. Any lower form of its own formula is ignored.", "p-type limit: −0.29 eV, counted from the valence-band top into the gap, and so inside the band. Only with the Fermi level there would interstitial Ti (4+) cost nothing. By HSE06's edges that is too near the edge to tell whether p-type doping is hindered. This is in the growth that favours p-type doping most, with chemical potentials, counted from the elements at 0 K, of −1.98 eV for Ti, −0.78 eV for Pt and −0.16 eV for Ge, in equilibrium with solid Pt₂Ge₃ from the Materials Project and solid PtGe from the Materials Project.", "In that growth, with the Fermi level at the valence-band top, the formation energies, in the order in which the donors would pin it, are 1.17 eV for interstitial Ti (4+), 1.60 eV for interstitial Pt (4+), 1.20 eV for interstitial Ti (3+, spin 1/2), 1.25 eV for interstitial Pt (3+, spin 1/2), 1.40 eV for Ge on Ti (3+, spin 1/2), 1.88 eV for Ge on Pt (4+), 1.95 eV for Ge on Ti (4+), 1.01 eV for Ge on Ti (2+, spin 1), 2.20 eV for interstitial Ge (4+), 1.91 eV for interstitial Ge (3+, spin 1/2), 2.13 eV for Ge on Pt (3+, spin 1/2), 3.61 eV for Pt on Ti (5+, spin 1/2), 1.45 eV for interstitial Ti (2+, spin 1), 1.46 eV for interstitial Pt (2+, spin 1), 3.12 eV for Pt on Ti (4+), 0.79 eV for Ge on Ti (+, spin 1/2), 1.77 eV for interstitial Ge (2+), 1.77 eV for Pt on Ti (2+), 2.78 eV for Pt on Ti (3+, spin 1/2), 2.00 eV for the Ti vacancy (2+), 2.54 eV for Ge on Pt (2+), 2.68 eV for Pt on Ge (2+), 3.20 eV for the Ge vacancy (2+), 6.47 eV for Ti on Pt (4+), 3.80 eV for Ti on Ge (2+, spin 1), 1.92 eV for interstitial Ti (+, spin 3/2), 1.98 eV for interstitial Pt (+, spin 1/2), 6.15 eV for Ti on Pt (3+, spin 1/2), 2.27 eV for the Ti vacancy (+, spin 1/2), 2.32 eV for Pt on Ti (+, spin 1/2), 2.75 eV for Pt on Ge (+, spin 1/2), 5.73 eV for Ti on Pt (2+), 3.03 eV for interstitial Ge (+, spin 1/2), 3.36 eV for Ge on Pt (+, spin 3/2), 3.57 eV for the Ge vacancy (+, spin 1/2) and 3.71 eV for Ti on Ge (+, spin 1/2). Where a defect costs more at a greater charge, by these energies it never takes that charge with the Fermi level in the gap. For a lower form of Ti on Pt (4+) and Ti on Pt (+) there is only a rough estimate from PBEsol, by which each would pin the Fermi level later. Interstitial Ti (4+) has 4 Ge at 2.64 Å, 4 Ti at 2.70 to 2.74 Å and 6 Pt at 2.94 Å.", "n-type limit: 0.02 eV, counted from the conduction-band bottom into the gap. With the Fermi level there, the Ti vacancy (4−) and Pt on Ge (4−) cost nothing. By HSE06's edges that is too near the edge to tell whether n-type doping is hindered. This is in the growth that favours n-type doping most, with chemical potentials, counted from the elements at 0 K, of −0.89 eV for Ti, −1.49 eV for Pt and −0.55 eV for Ge, in equilibrium with solid Ti₅Ge₄ from the Materials Project.", "In that growth, with the Fermi level at the conduction-band bottom, the formation energies, in the order in which the acceptors would pin it, are −0.08 eV for the Ti vacancy (4−), −0.08 eV for Pt on Ge (4−), 0.50 eV for Pt on Ge (3−, spin 1/2), 0.73 eV for the Ti vacancy (3−, spin 1/2), 0.98 eV for the Ge vacancy (4−), 0.61 eV for the Pt vacancy (2−, spin 1), 1.24 eV for Ti on Ge (4−), 0.94 eV for the Pt vacancy (3−, spin 1/2), 1.31 eV for Ti on Pt (4−, spin 1), 1.31 eV for the Pt vacancy (4−), 1.70 eV for Ti on Pt (5−, spin 1/2), 1.07 eV for Ti on Ge (3−, spin 1/2), 1.62 eV for Pt on Ti (4−), 1.35 eV for Ti on Pt (3−, spin 3/2), 1.46 eV for the Ge vacancy (3−, spin 1/2), 0.99 eV for Ge on Ti (2−), 1.06 eV for Ti on Ge (2−, spin 1), 1.22 eV for Pt on Ge (2−, spin 1), 2.16 eV for Pt on Ti (3−, spin 1/2), 1.62 eV for the Ti vacancy (2−, spin 1), 1.97 eV for Ti on Pt (2−, spin 2), 2.00 eV for the Ge vacancy (2−, spin 1), 4.08 eV for Ge on Ti (4−), 4.66 eV for Ge on Pt (4−), 4.32 eV for Ge on Pt (3−, spin 1/2), 2.89 eV for Pt on Ti (2−), 1.57 eV for Ge on Ti (−, spin 1/2), 3.18 eV for interstitial Ti (2−), 1.62 eV for the Pt vacancy (−, spin 1/2), 1.62 eV for Ti on Ge (−, spin 1/2), 2.14 eV for Pt on Ge (−, spin 3/2), 4.38 eV for interstitial Ge (2−), 4.38 eV for Ge on Pt (2−), 2.59 eV for Ti on Pt (−, spin 5/2), 2.62 eV for the Ti vacancy (−, spin 3/2), 2.70 eV for the Ge vacancy (−, spin 3/2), 2.92 eV for interstitial Ti (−, spin 1/2), 3.83 eV for Pt on Ti (−, spin 1/2), 4.45 eV for Ge on Pt (−, spin 1/2) and 4.79 eV for interstitial Ge (−, spin 1/2). Where a defect costs more at a greater charge, by these energies it never takes that charge with the Fermi level in the gap. Around the Ti vacancy (4−), its 4 nearest Pt (at first 2.58 Å away) move about 0.15 Å outwards, and its 6 nearest Ge (at first 2.97 Å away) move about 0.1 Å inwards.", "The Ti vacancy (4+), the Ti vacancy (3+), the Pt vacancy (2+), the Pt vacancy (+), the Ge vacancy (4+), the Ge vacancy (3+), Ti on Ge (4+), Ti on Ge (3+), Pt on Ge (4+) and Pt on Ge (3+) are left out, since each doesn't hold that charge here, and takes electrons from the valence band or from distant atoms. Interstitial Ti (4−), interstitial Ti (3−), interstitial Pt (2−), interstitial Pt (−), interstitial Ge (4−), interstitial Ge (3−), Ge on Ti (6−), Ge on Ti (3−), Ge on Ti (5−), Ge on Pt (6−) and Ge on Pt (5−) are left out, since each doesn't hold that charge here, and gives electrons to the conduction band or to distant atoms. Whether a defect holds a charge was tested only in PBEsol or r²SCAN, so a state that is left out might be held with the Fermi level between r²SCAN's band edge and HSE06's. Both limits lie beyond r²SCAN's own band edges, so such a state could pin the Fermi level sooner. A hole or an electron in a wide orbital that is made of a band's own states is taken to move with that band's edge from r²SCAN to HSE06. The formation energies above include that change, which is 0.40 eV for interstitial Pt (4+), 0.40 eV for interstitial Ge (4+), 0.20 eV for interstitial Ge (3+, spin 1/2), 0.33 eV for interstitial Ge (+, spin 1/2), 0.20 eV for Ti on Pt (3+, spin 1/2), 0.40 eV for Ti on Ge (2+, spin 1), 0.20 eV for Ti on Ge (+, spin 1/2), 0.40 eV for Pt on Ti (4+), 0.59 eV for Pt on Ti (5+, spin 1/2), 0.20 eV for Pt on Ti (3+, spin 1/2), 0.40 eV for Ge on Ti (2+, spin 1), 0.79 eV for Ge on Ti (4+), 0.59 eV for Ge on Ti (3+, spin 1/2), 0.20 eV for Ge on Ti (+, spin 1/2), 1.34 eV for the Pt vacancy (4−), 0.33 eV for the Pt vacancy (−, spin 1/2), 0.67 eV for the Pt vacancy (3−, spin 1/2), 1.34 eV for interstitial Ti (2−), 1.00 eV for interstitial Ti (−, spin 1/2), 1.34 eV for Ge on Ti (4−), 1.34 eV for Ge on Pt (2−), 1.34 eV for Ge on Pt (4−), 1.00 eV for Ge on Pt (−, spin 1/2) and 1.00 eV for Ge on Pt (3−, spin 1/2)."]}, "run_times": {"this_property": ["Our DFT code, r²SCAN single point (3 atoms, 6×6×6 k-mesh): 4 s on 4 vCPUs (AMD EPYC).", "Our DFT code, HSE06 single point with band energies (3 atoms, 7×7×7 k-mesh, bands at 3 k-points): 24 s on 16 vCPUs (AMD EPYC).", "Our DFT code, r²SCAN single point with band energies (3 atoms, 7×7×7 k-mesh, bands at 4 k-points): 6 s on 4 vCPUs (AMD EPYC).", "Our DFT code, r²SCAN DFPT Γ-point phonons, permittivity and Born charges with their ground state (3 atoms, 7×7×7 k-mesh, further k-points of its own for the field's response): 13 s on 4 vCPUs (AMD EPYC).", "pydefect, finite-size charge corrections, 277 runs: 2 to 4 s each on 4 vCPUs, summing to 10 min.", "Its runs, timed or not, include those on the perfect crystal, and any on an element, but not those behind its hull of competing phases."]}}